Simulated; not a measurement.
{"formula": "Rb3CuF6", "space_group": "I4/m", "property": "altermagnetism and spin splitting", "method": {"name": "r²SCAN", "program": "dft", "known_error": "Its classing of a given order agreed with a second analysis for all 137 antiferromagnets in our tests, so it is as sure as the calculated order and structure."}, "notes": ["In the calculated order, spins are opposed in half of the Cu–Cu pairs at 6.26 Å and in half at 6.35 Å. The real crystal's pattern can be another.", "The remaining notes are on the crystal's structure and ground state.", "r²SCAN can choose the wrong magnetic order, or give one to a crystal that really has none."], "caution": "The crystal's structure or ground state is in some doubt; see the notes after the results.", "values": {"is_altermagnet": false, "largest_spin_moment_within_a_sphere_μB": 1.22}, "structure": {"cell": {"a": 6.26, "c": 9.111}, "sites": [["Rb", "2a", 0, 0, 0], ["Rb", "4d", 0, 0.5, 0.25], ["Cu", "2b", 0, 0, 0.5], ["F", "4e", 0, 0, 0.2912], ["F", "8h", 0.236, 0.3524, 0]], "relaxed_in": "r²SCAN", "starting_structure": "a calculated one from the Alexandria database"}, "ground_state": {"method": "r²SCAN", "program": "dft", "energy_above_hull_meV_per_atom": 0, "magnetic_order": "antiferromagnetic"}, "notes_on_the_results": {"notes": ["It isn't an altermagnet, since a translation takes one spin's atoms to the other's, which makes the two spins' bands the same at every k-point. None of the orders that were searched is one.", "The remaining notes are on the crystal's structure and ground state.", "Without a U, the gap in r²SCAN of a compound with moments on an open d shell can be several times too narrow."]}}